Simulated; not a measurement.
{"formula": "PdCuAuIn", "space_group": "F-43m", "property": "orbital make-up of the electronic states", "method": {"name": "r²SCAN, with Löwdin's projections of the states", "program": "our DFT code", "known_error": "In our tests on 61 crystals, our DFT code and VASP agreed within 0.05 eV on a centre and 1 point on a share nine times in ten, but another choice of orbitals often changes a share by 10 to 60% of itself, and typically moves a centre by 0.1 eV, or by 0.3 for an early metal's d and 0.7 for a metal's p."}, "notes": ["Our DFT code projects the states on free atoms' orbitals, made orthogonal by Löwdin's method, and our own script averages over energy, so counts and shares are approximate.", "A shell's centre is the mean energy of the middle 80% of its filled states, over all its element's atoms, and its marks are the means around their 10% and 90% points. Its count includes its share of the bonds, so a formally empty shell has one too.", "Energies are from the Fermi level, and states are counted down to −12 eV, or −17 for In 5s and In 5p. A shell may have gaps between its marks, so its centre is a mean and needn't be a level. Weight in a distant band can pull a mark far out, and the centre too.", "Densities of states are of both spins, and are converged to about 5%, except beside narrow peaks and in dips. Those at the Fermi level are averaged over about 0.1 eV, so beside a steep edge they take in its tail.", "The rest of the states lies in shells that aren't named, such as most elements' outer s, or in no orbital, as between the atoms. Most metals' empty p shells aren't projected on, so their neighbours' counts and shares take in part of that weight.", "These states are calculated without spin–orbit coupling, which would split Au 5d and In 5p."], "structure": {"cell": {"a": 6.361}, "sites": [["Pd", "4a", 0, 0, 0], ["Cu", "4c", 0.25, 0.25, 0.25], ["Au", "4b", 0.5, 0.5, 0.5], ["In", "4d", 0.75, 0.75, 0.75]], "relaxed_in": "r²SCAN", "starting_structure": "a calculated one from the Alexandria database"}, "values": {"filled_shells": {"Pd 4d": {"electrons_per_atom": 9.4, "centre_eV": -2.95, "lower_mark_eV": -4.8, "upper_mark_eV": -1.6}, "Cu 3d": {"electrons_per_atom": 9.8, "centre_eV": -2.5, "lower_mark_eV": -4.0, "upper_mark_eV": -1.8}, "Au 5d": {"electrons_per_atom": 9.6, "centre_eV": -5.19, "lower_mark_eV": -6.2, "upper_mark_eV": -3.0}, "In 5s": {"electrons_per_atom": 1.2, "centre_eV": -6.66, "lower_mark_eV": -8.9, "upper_mark_eV": -1.8}, "In 5p": {"electrons_per_atom": 2.4, "centre_eV": -3.86, "lower_mark_eV": -6.9, "upper_mark_eV": -0.5}}, "states_at_the_fermi_level_per_eV_per_atom": 0.32, "mean_states_per_eV_per_atom_in_ranges_from_the_fermi_level": {"−1.5 to 0 eV": 0.38, "−0.3 to 0 eV": 0.33, "0 to 0.3 eV": 0.3, "0 to 1.5 eV": 0.27}, "shares_at_the_fermi_level_percent": {"In 5p": 35, "Pd 4d": 19, "Cu 3d": 9, "In 5s": 7, "Au 5d": 7, "the rest": 23}, "states_at_the_fermi_level_per_eV_per_atom_of_its_element": {"Pd 4d": 0.24, "Cu 3d": 0.11, "Au 5d": 0.084, "In 5s": 0.09, "In 5p": 0.44}}, "ground_state": {"method": "r²SCAN", "program": "our DFT code", "energy_above_hull_meV_per_atom": 53, "magnetic_order": "none"}, "notes_on_the_results": {"notes": ["Within 1.5 eV of the Fermi level the density of states, per eV and atom and averaged over about 0.1 eV, is highest (0.48) at −1.10 eV. Within 1.5 eV of the Fermi level it is lowest (0.22) at the upper end of that range."]}, "run_times": {"this_property": ["Our DFT code, r²SCAN single point with density of states (4 atoms, 10×10×10 k-mesh, 18×18×18 k-mesh for the density of states): 34 s on 4 vCPUs (Intel Xeon)."]}}